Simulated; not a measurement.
{"formula": "SiP2O7", "space_group": "P2_1/c", "property": "Seebeck coefficient against doping and temperature", "of": {"carriers": "holes"}, "method": {"name": "Boltzmann equation at a constant relaxation time, on r²SCAN's bands with spin–orbit coupling", "program": "The DFT code and BoltzTraP2 26.3.1", "known_error": "In our only tests with gaps over 1 eV in r²SCAN, on three oxides and TiCoSb, whose gaps reach 2.2 eV, it fell short of all 14 measured coefficients, typically by a third. Our checks add no k-points between the lines that a note describes, so a value can occasionally be off by several times what they show, above all where many bands cross near an edge, as in a supercell."}, "notes": ["Each mass is that of one parabolic band with as many holes and the same conductivity or Seebeck coefficient.", "The values without an axis are for grains of all orientations side by side. In so low a symmetry the axes are the conductivity's principal ones, which are found anew at each doping and temperature.", "While one sign of carrier conducts, the coefficient depends on how the relaxation time changes with energy, and not on its length. The second set of values has scattering in proportion to the density of states, which in doped crystals missed measurements by more, nearly always falling short, and sometimes had the wrong sign.", "The highest power factor is sought among the dopings of 10¹⁷ to 10²¹ per cm³ that give the coefficient the carriers' own sign, and leave the Fermi level within 0.5 eV of the gap.", "Doping only moves the Fermi level in the static crystal's bands, which is crude at 10²¹ per cm³. Phonon drag and polarons are left out, and whether the crystal can be so doped or so heated isn't calculated.", "The remaining notes are on the crystal's structure and ground state.", "The gap in r²SCAN is typically 20 to 30% too narrow, by our tests."], "caution": "Some of these results are doubtful; see the notes after them.", "structure": {"cell": {"a": 4.743, "b": 6.336, "c": 14.761, "beta": 90.08}, "sites": [["Si", "4e", 0.2501, 0.0827, 0.1352], ["P", "4e", 0.2544, 0.1912, 0.9274], ["P", "4e", 0.2616, 0.6057, 0.8316], ["O", "4e", 0.048, 0.7415, 0.3685], ["O", "4e", 0.0506, 0.634, 0.5913], ["O", "4e", 0.1631, 0.0071, 0.2472], ["O", "4e", 0.2879, 0.0634, 0.4107], ["O", "4e", 0.339, 0.1678, 0.0253], ["O", "4e", 0.4509, 0.2049, 0.6796], ["O", "4e", 0.4552, 0.0821, 0.863]], "relaxed_in": "r²SCAN", "starting_structure": "a measured one from the Crystallography Open Database"}, "values": {"net_doping_per_cm3": [1e+18, 1e+19, 1e+20, 1e+21], "seebeck_coefficient_microvolt_per_K": {"300 K": [730, 531, 334, 154], "600 K": [810, 612, 414, 219], "900 K": [848, 649, 451, 254]}, "seebeck_coefficient_with_scattering_by_density_of_states_microvolt_per_K": {"300 K": [681, 482, 284, 90], "600 K": [766, 568, 370, 179], "900 K": [817, 618, 420, 226]}, "seebeck_coefficient_by_axis_microvolt_per_K": {"best conducting": {"300 K": [728, 530, 332, 149], "600 K": [798, 600, 401, 205], "900 K": [830, 632, 434, 235]}, "second": {"300 K": [714, 516, 319, 140], "600 K": [808, 610, 412, 221], "900 K": [853, 655, 456, 261]}, "third": {"300 K": [null, null, null, null], "600 K": [null, null, null, null], "900 K": [null, null, null, null]}}, "conductivity_over_relaxation_time_1e18_per_ohm_m_s": {"300 K": [0.0053, 0.053, 0.52, 4.6], "600 K": [null, null, null, null], "900 K": [null, null, null, null]}, "conductivity_over_relaxation_time_by_axis_1e18_per_ohm_m_s": {"best conducting": {"300 K": [0.01, 0.1, 1.0, 8.7], "600 K": [0.0066, 0.065, 0.65, 5.9], "900 K": [0.0048, 0.048, 0.47, 4.4]}, "second": {"300 K": [0.0051, 0.05, 0.49, 4.0], "600 K": [0.0032, 0.032, 0.32, 2.9], "900 K": [0.0025, 0.025, 0.25, 2.4]}, "third": {"300 K": [null, null, null, null], "600 K": [null, null, null, null], "900 K": [null, null, null, null]}}, "fermi_level_below_the_valence_band_top_eV": {"300 K": [-0.16, -0.1, -0.04, 0.03], "600 K": [-0.39, -0.27, -0.15, -0.02], "900 K": [-0.62, -0.45, -0.27, -0.08]}, "conductivity_mass_in_electron_masses": {"300 K": [5.4, 5.4, 5.4, 6.2], "600 K": [null, null, null, null], "900 K": [null, null, null, null]}, "seebeck_mass_in_electron_masses": {"300 K": [6.2, 6.2, 6.2, 6.3], "600 K": [5.8, 5.8, 5.8, 5.6], "900 K": [5.2, 5.2, 5.2, 5.0]}, "highest_power_factor_over_relaxation_time_1e10_W_per_m_K2_s": {"300 K": 11, "600 K": null, "900 K": null}, "doping_at_that_power_factor_per_cm3": {"300 K": 9e+20, "600 K": null, "900 K": null}, "seebeck_coefficient_at_that_power_factor_microvolt_per_K": {"300 K": 159, "600 K": null, "900 K": null}, "gap_of_these_bands_eV": 7.01}, "ground_state": {"method": "r²SCAN", "program": "dft", "energy_above_hull_meV_per_atom": 0, "magnetic_order": "none"}, "notes_on_the_results": {"notes": ["The holes are so heavy that they may hop rather than move in bands, which the calculation assumes.", "The bands have a gap of 7.01 eV, against a gap of 7.01 eV without spin–orbit coupling.", "The sums count the calculated bands' states within 1.2 eV of the band edges, with BoltzTraP2's limit on the Fermi function's argument (fd._FD_XMAX) set to 60. For the second set, our script finds the mean squared velocity at each energy in bins of 0.005 meV, on up to eight randomly shifted k-meshes.", "BoltzTraP2 interpolated the bands from 575 k-points that symmetry leaves distinct, and misses further points near the edges by about 1 meV. The crystal's lattice planes lie up to 14.8 Å apart, so each k-point near a band edge was put on a line of 16 across the zone, at right angles to those planes. As a check, the sums were repeated with lines of half as many, and with a Fourier series that is smoother from one line to the next, each time with other random shifts. That changes the given tables of Seebeck coefficients and conductivities by 5% or less, with a coefficient's size taken as at least 86 μV/K and at most 500. Any that it changes by over 5%, or doesn't give, is null, as is an axis's coefficient wherever its conductivity is. So is any mass or power factor that rests on one, or itself changes by over 10%, or whose best doping isn't settled."]}, "run_times": {"this_property": ["r²SCAN+SOC single point with band energies, 3 runs (40 atoms, 24 k-points): from 49 s (bands at 30 k-points) to 2.4 min (bands at 98 k-points) on 16 vCPUs (Intel Xeon), summing to 4.2 min.", "r²SCAN+SOC single point with band energies, 3 runs (40 atoms, 24 k-points, bands at 147 k-points): 3.2 to 19 min each on 16 vCPUs (Intel Xeon), summing to 29 min.", "BoltzTraP2, band interpolation and Boltzmann transport, 3 runs (40 atoms, 23 bands): from 33 s (291 irreducible k-points) to 53 s (575 irreducible k-points) on 4 vCPUs (AMD EPYC), summing to 2.3 min.", "Together these used 9.0 vCPU-hours."]}}